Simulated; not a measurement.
{"formula": "Ti9In3O2", "space_group": "C2", "property": "orbital make-up of the electronic states", "method": {"name": "r²SCAN, with Löwdin's projections of the states", "program": "our DFT code", "known_error": "In our tests on 61 crystals, our DFT code and VASP agreed within 0.05 eV on a centre and 1 point on a share nine times in ten, but another choice of orbitals often changes a share by 10 to 60% of itself, and typically moves a centre by 0.1 eV, or by 0.3 for an early metal's d and 0.7 for a metal's p."}, "notes": ["Our DFT code projects the states on free atoms' orbitals, made orthogonal by Löwdin's method, and our own script averages over energy, so counts and shares are approximate.", "A shell's centre is the mean energy of the middle 80% of its filled states, over all its element's atoms, and its marks are the means around their 10% and 90% points. Its count includes its share of the bonds, so a formally empty shell has one too.", "What a shell has below the lowest energy that is counted, as in the 2s bands of N, O and F, is left out, so its count can be short.", "Energies are from the Fermi level, and states are counted down to −12 eV, or −17 for In 5s. A shell may have gaps between its marks, so its centre is a mean and needn't be a level. Weight in a distant band can pull a mark far out, and the centre too.", "Densities of states are of both spins, and are converged to about 5%, except beside narrow peaks and in dips. Those at the Fermi level are averaged over about 0.1 eV, so beside a steep edge they take in its tail.", "The rest of the states lies in shells that aren't named, such as most elements' outer s, or in no orbital, as between the atoms. Most metals' empty p shells aren't projected on, so their neighbours' counts and shares take in part of that weight.", "These states are calculated without spin–orbit coupling, which would split In 5p.", "The remaining notes are on the crystal's structure and ground state.", "The crystal's structure is within 0.1 Å of space group C2/m.", "r²SCAN can give a metal moments that are too large, or that the real one lacks, and can choose the wrong order."], "caution": "The crystal's structure or ground state is in some doubt; see the notes after the results.", "values": {"filled_shells": {"Ti 3d": {"electrons_per_atom": 2.9, "centre_eV": -1.4, "lower_mark_eV": -5.0, "upper_mark_eV": -0.3}, "In 5s": {"electrons_per_atom": 1.2, "centre_eV": -6.62, "lower_mark_eV": -8.1, "upper_mark_eV": -4.7}, "In 5p": {"electrons_per_atom": 2.7, "centre_eV": -2.6, "lower_mark_eV": -4.7, "upper_mark_eV": -1.4}, "O 2p": {"electrons_per_atom": 4.9, "centre_eV": -7.36, "lower_mark_eV": -8.1, "upper_mark_eV": -5.9}}, "states_at_the_fermi_level_per_eV_per_atom": 0.51, "mean_states_per_eV_per_atom_in_ranges_from_the_fermi_level": {"−1.5 to 0 eV": 0.74, "−0.3 to 0 eV": 0.82, "0 to 0.3 eV": 0.62, "0 to 1.5 eV": 0.88}, "shares_at_the_fermi_level_percent": {"Ti 3d": 90, "In 5p": 4, "O 2p": 1, "the rest": 4}, "states_at_the_fermi_level_per_eV_per_atom_of_its_element": {"Ti 3d": 0.71, "In 5s": 0.005, "In 5p": 0.09, "O 2p": 0.047}}, "structure": {"cell": {"a": 10.447, "b": 5.799, "c": 7.258, "beta": 92.86}, "sites": [["Ti", "2a", 0, 0, 0], ["Ti", "4c", 0.0794, 0.7409, 0.6572], ["Ti", "4c", 0.0797, 0.2738, 0.6571], ["Ti", "4c", 0.1672, 0.5079, 0.3256], ["Ti", "4c", 0.2491, 0.7551, 0.9998], ["In", "2a", 0, 0.5032, 0], ["In", "4c", 0.1675, 0.0069, 0.3354], ["O", "4c", 0.1606, 0.0064, 0.8284]], "relaxed_in": "r²SCAN", "starting_structure": "a calculated one from the Alexandria database"}, "ground_state": {"method": "r²SCAN", "program": "our DFT code", "energy_above_hull_meV_per_atom": 37, "magnetic_order": "antiferromagnetic"}, "notes_on_the_results": {"notes": ["Within 1.5 eV of the Fermi level the density of states, per eV and atom and averaged over about 0.1 eV, is highest (1.12) at +0.75 eV. Within 1.5 eV of the Fermi level it is lowest (0.31) at −1.35 eV.", "The remaining notes are on the crystal's structure and ground state.", "The crystal's relaxation began in space group P-3m1 with 14 atoms in the primitive cell, and didn't keep that symmetry.", "Against the structure on which the magnetic orders were first compared, the lowest one's relaxation strains the crystal by up to 3.9% and shifts atoms by up to 0.13 Å."]}, "run_times": {"this_property": ["Our DFT code, r²SCAN single point with density of states (28 atoms, 120 k-points, 756-point k-mesh for the density of states, spin-polarised): 16 min on 16 vCPUs (AMD EPYC)."]}}